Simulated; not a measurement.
{"step": "SiH4* + Cl* → SiH3* + HCl*", "face": "IrSi(011)", "about": "Part of a network of reactions for the thermal atomic layer deposition of IrSi on itself. The slab was cut from the crystal at rev-vdW-DF2's lattice (a = 5.556, b = 3.295, c = 6.265 Å), and is 7.4 Å thick, with its lowest 50% of atoms held and Si outermost. In rev-vdW-DF2 it had the lowest surface energy, by only 1 to 3%, of 38 endings of 9 low-index faces that aren't polar, each in its smallest cell, at chemical potentials midway between those of the film's equilibria with its two neighbouring solids. In rev-vdW-DF2's tests of this slab with Cl, CO and an adatom, a finer k-mesh than the energies' moved an energy of adsorption by up to 0.03 eV (1.6%), and more held layers by 0.07 eV (4.1%), where the percentages are of those energies' mean size.", "method": "Plane-wave PAW DFT in our DFT code. rev-vdW-DF2 made the structures and vibrations, from starts that learned potentials proposed, and r²SCAN+rVV10, optB88-vdW and RPBE are single points on those structures. optB88-vdW is close kin to rev-vdW-DF2, so their agreement shows little, and RPBE has no dispersion, so it binds large fragments too weakly. A star marks what is adsorbed. Each fragment is alone in its cell on a clean face, where a film that grows is crowded and rough. Energies are electronic, with no zero-point energy unless they say so. The slab is Ir48Si48, with its lowest 48 atoms held, in a cell of 1.57 nm² by 25 Å, with a dipole correction. Its k-mesh is 2×2 shifted for structures and 2×2 shifted for energies, which are extrapolated from a Gaussian smearing of 0.2 eV. Each energy had a search for lower electronic states. rev-vdW-DF2's also tested for a magnet, and the other methods have spin only where it found one. Wavenumbers are with the slab held still, so by the reduced mass the stretch of a bond to one of its atoms is too low, by up to about half where that atom is much the lighter. Reactants and products are each at their lowest found, and apart, from runs that aren't among those timed here. For a metal complex that any cycle doses, a whole silane, H2, O2, O3 and N2O, that is only among the forms in which it lands from the gas. Atoms count as bonded within 1.22 times the sum of their covalent radii plus 0.1 Å, and hollows of different stacking aren't told apart.", "search": "The learned potential PET-MAD began 18 scans and 40 guesses with the bonds half made, and refined the lowest, which it also tried at 24 other places. Another learned potential climbed from 32 copies of the lowest tops. DFT tried 3 of the lowest paths, and a lower one may exist. Moves between sites and conformers are taken to be faster than the step. One calculator jumped between all these structures, which is the likely cause of any warning on its trajectory's energy.", "known_errors": ["Against 15 barriers of small molecules on Ru, Rh, Ir and NiAl, derived from measurements (three are those of functionals that match molecular beams, one of them RPBE), the mean absolute error was 0.41 eV (46% of the mean size) in rev-vdW-DF2, 0.50 (55%) in r²SCAN+rVV10, 0.35 (39%) in optB88-vdW and 0.16 (18%) in RPBE. On average rev-vdW-DF2 put the 7 from the gas 0.56 eV (77%) too low, the 5 splittings on the surface 0.29 eV (31%) too low and the 3 recombinations 0.28 eV (22%) too high. In rev-vdW-DF2, 29 differences between them of over 0.2 eV (0.87 on average) were 58% off, and 86% had the right sign. So rev-vdW-DF2 missed our pass mark (0.2 eV and 25%, with differences under 50% off and 85% right in sign). RPBE met it. Trends between faces are barely tested. No measured case had a halogen, a precursor or a large ligand, or was on Mo or a silicide.", "A random 162 steps were searched again on PET-MAD alone, about three times as hard and from another seed. In rev-vdW-DF2 its top was over 0.1 eV lower (about 14% of a typical barrier) in 24, and that much higher in 11. Only 10 of the lower ones were converged saddles that lead to the products, and those were at most 0.5 eV lower.", "As a test of the program alone, VASP made r²SCAN+rVV10 single points on the same structures for 1099 steps of smaller fragments without spin. Its barriers differed from our DFT code's by a mean 0.004 eV (0.6% of their mean size), and by at most 0.03."], "outcome": "The top is a saddle that was converged on DFT's forces, with a negative curvature along its mode. DFT relaxations from its two sides gave the structures before and after it. Those could stop at 0.05 eV/Å, so either may be a shelf and no true minimum.", "top_above_the_reactants_eV": {"rev-vdW-DF2": 1.27, "r²SCAN+rVV10": 1.31, "optB88-vdW": 1.39, "RPBE": 1.39, "range": "0.12 eV, 9% of their mean size (0.12 eV without RPBE)"}, "reaction_energy_eV": {"rev-vdW-DF2": -0.16, "r²SCAN+rVV10": -0.25, "optB88-vdW": 0.04, "RPBE": 0.04, "range": "0.29 eV, 237% of their mean size (0.29 eV without RPBE)", "signs": "differ"}, "rates": {"about": "By transition-state theory, at kT/h over the highest in free energy of the top and the two sides, with no tunnelling, diffusion or count of equivalent paths. Where two fragments meet, a constant is per site, and is to be multiplied by both coverages. The adsorbate's atoms vibrate harmonically on a rigid slab, with imaginary modes and those under 50 cm⁻¹ raised to that, which understates the entropy of what is loosely bound.", "°C": [200, 300, 400], "forward": {"rev-vdW-DF2_zero_point_change_to_the_top_eV": -0.1, "rev-vdW-DF2_prefactor_over_the_top_at_300_°C_per_s": "4.2e+11", "log10_rate_constant_per_s": {"rev-vdW-DF2": [-0.9, 1.3, 2.9], "r²SCAN+rVV10": [-1.3, 1.0, 2.6], "optB88-vdW": [-2.1, 0.3, 2.0], "RPBE": [-2.1, 0.3, 2.0], "range": [1.2, 1.0, 0.9], "range_without_RPBE": [1.2, 1.0, 0.9]}}, "backward": {"rev-vdW-DF2_zero_point_change_to_the_top_eV": -0.07, "rev-vdW-DF2_prefactor_over_the_top_at_300_°C_per_s": "7.2e+12", "log10_rate_constant_per_s": {"rev-vdW-DF2": [-1.7, 0.9, 2.7], "r²SCAN+rVV10": [-3.1, -0.3, 1.7], "optB88-vdW": [-0.8, 1.6, 3.3], "RPBE": [-0.8, 1.6, 3.3], "range": [2.3, 1.9, 1.6], "range_without_RPBE": [2.3, 1.9, 1.6]}}}, "in_rev-vdW-DF2": {"apart": {"SiH4*": "no bond to the slab", "Cl*": "Cl to 1 Si", "HCl*": "no bond to the slab", "SiH3*": "Si to 2 Ir; H to 1 Ir"}, "along_the_path": {"before": {"eV_against_the_top_on_the_structures_mesh": -1.29, "parting_Si1–H4_Å": 1.52, "forming_H4–Cl6_Å": 3.52, "bonded": "Cl to 1 Si"}, "top": {"eV_against_the_top_on_the_structures_mesh": 0.0, "parting_Si1–H4_Å": 1.96, "forming_H4–Cl6_Å": 1.59, "bonded": "Si to 1 Si; Cl to 1 Si"}, "after": {"eV_against_the_top_on_the_structures_mesh": -0.51, "parting_Si1–H4_Å": 2.81, "forming_H4–Cl6_Å": 1.33, "bonded": "Si to 1 Si"}}, "at_the_top": {"bonds_to_the_slab_Å": {"Si1–Si(s)": [2.5], "Cl6–Si(s)": [2.34]}, "own_bonds_Å": {"Si1–H2": 1.49, "Si1–H3": 1.49, "Si1–H5": 1.5, "H4–Cl6": 1.59}, "bader_charge_e": -0.3, "bader_charges_e": {"Si1": 1.92, "H2": -0.63, "H3": -0.63, "H4": 0.15, "H5": -0.62, "Cl6": -0.48}, "work_function_eV": {"clean": 4.95, "with_it": 4.85}, "largest_move_of_a_slab_atom_Å": 0.17, "wavenumbers_cm-1": "844i 55 64 86 93 183 225 260 444 507 694 780 850 904 954 2093 2134 2166", "structure_Å": "Si1 0.00 0.00 2.52; H2 1.40 -0.50 2.45; H3 -0.99 -1.12 2.61; H4 0.06 1.86 1.90; H5 -0.16 0.82 3.77; Cl6 0.49 3.33 2.31; Si(s) -0.45 0.66 0.15; Si(s) 0.78 3.90 0.06"}}, "notes": ["SiH4* is taken as it lands from the gas, with no full bond from its Si to the slab. A form with one may be much lower, and may be the one in which it lands on another face."], "run_times": ["a search for a fragment's poses with the learned potential PET-MAD (101 atoms): 160 s on 16 vCPUs (AMD EPYC).", "a search for a step's saddles with the learned potential PET-MAD (102 atoms): 2,928 s on 16 vCPUs (AMD EPYC).", "rev-vdW-DF2 search for a saddle and its ends in our DFT code, with the learned potential PET-MAD choosing the steps, 2 runs (102 atoms): 787 to 849 s each on 16 vCPUs (AMD EPYC, Intel Xeon).", "rev-vdW-DF2 relaxation of a slab in our DFT code (96 atoms): 55 s on 16 vCPUs (AMD EPYC).", "rev-vdW-DF2 single point on a slab in our DFT code, with a search for lower electronic states, 3 runs (96 to 102 atoms): 29 to 270 s each on 16 vCPUs (AMD EPYC).", "r²SCAN+rVV10 single point on a slab in our DFT code, with a search for lower electronic states, 2 runs (96 to 102 atoms): 116 to 144 s each on 16 vCPUs (AMD EPYC).", "optB88-vdW single point on a slab in our DFT code, with a search for lower electronic states, 2 runs (96 to 102 atoms): 31 to 38 s each on 16 vCPUs (AMD EPYC).", "RPBE single point on a slab in our DFT code, with a search for lower electronic states, 2 runs (96 to 102 atoms): 21 to 27 s each on 16 vCPUs (AMD EPYC).", "searches for saddles and their ends with a learned potential, and not DFT (102 atoms): 35 s on one shared H100.", "rev-vdW-DF2 force constants of an adsorbate by finite differences in our DFT code (102 atoms): 602 s on 16 vCPUs (AMD EPYC)."]}